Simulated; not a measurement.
{"formula": "RaRuF6", "space_group": "R-3m", "property": "band gap", "method": {"name": "HSE06, without phonons or spin–orbit coupling", "program": "dft", "known_error": "In our one test on a magnet of a 4d or 5d metal HSE06's gap was about 2 eV wider than the measured one, and in 44 magnetic insulators of 3d metals it missed by 0.7 eV on average."}, "notes": ["Whether the gap is direct is judged in the zone of the magnetic cell, which is twice as large as the crystal's primitive cell and folds its bands.", "Spin–orbit coupling, which is left out, may change this gap.", "The remaining notes are on the crystal's structure and ground state.", "Nearly all the compounds of Ra from which the hull is built are copies of like elements' compounds, so a missing competing phase is likelier than usual.", "The magnetic orders were compared without spin–orbit coupling, which is strong on Ru, and can change which is lowest.", "r²SCAN can choose the wrong magnetic order, or give one to a crystal that really has none."], "caution": "The crystal's structure or ground state is in some doubt; see the notes after the results.", "structure": {"cell": {"a": 7.645, "c": 7.303}, "sites": [["Ra", "3a", 0, 0, 0], ["Ru", "3b", 0, 0, 0.5], ["F", "18h", 0.1174, 0.8826, 0.6554]], "relaxed_in": "r²SCAN", "starting_structure": "a guess, made by putting other elements into another crystal's structure, with its cell estimated from like compounds, by learned potentials and a fit to DFT's volumes"}, "values": {"band_gap_eV": 2.43, "gap_type": "indirect", "least_direct_gap_eV": 2.49, "band_gap_with_spin_orbit_eV": null}, "ground_state": {"method": "r²SCAN", "program": "dft", "energy_above_hull_meV_per_atom": 0, "band_gap_eV": 0.6, "band_gap_with_spin_orbit_eV": 0.54, "magnetic_order": "antiferromagnetic", "kind_of_order_is_decided_in_this_method": false}, "notes_on_the_results": {"notes": ["HSE06 with spin–orbit coupling isn't set up here for magnets. The change that the coupling makes in r²SCAN would leave a gap of 2.37 eV, but what it does to this partly filled shell there needn't hold in HSE06.", "The remaining notes are on the crystal's structure and ground state.", "The magnetic order is undecided, since the lowest states are too close to rank with confidence."]}, "run_times": {"this_property": ["HSE06 single point with band energies (16 atoms, 36 k-points, bands at 8 k-points, spin-polarised): 45 s on 32 vCPUs (Intel Xeon)."]}}